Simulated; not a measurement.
{"formula": "K4UO2(PO4)2", "space_group": "P4_2/nmc", "property": "phonon spectrum", "method": {"name": "harmonic phonons by finite displacements in r²SCAN", "program": "The DFT code for the forces and phonopy 4.13 for the interpolation, with our own scripts for the force constants and sums", "known_error": "In our tests of r²SCAN on insulators without moments, the highest optical frequency at Γ, without any longitudinal shift, was typically 1.3% from the measured one (91 crystals) and the entropy at 298 K 1.2% (62), with nine in ten within about 6 and 4%, but one soft polar mode was 30% too low."}, "notes": ["The force constants are from frozen waves at 6 distinct wavevectors, on a superlattice that is at least 13 Å across.", "The LO–TO splitting is from Born charges and ε∞ found by perturbation theory with r²SCAN.", "The optical frequencies at Γ are without the shift of the longitudinal modes.", "The sums over the modes are given whether or not the crystal survives to each temperature, and leave out anharmonicity and thermal expansion.", "An instability between the calculated wavevectors could be missed, as could a weak one to a uniform strain.", "The Debye temperature is that of a Debye spectrum with the same mean frequency, and can lie far from the usual one, which rests on the sound waves.", "The dispersion's lines are in the reciprocal axes of the conventional cell, and run from Γ up to the wave that doubles the primitive cell. A point with * is interpolated, which is least sure for the lowest branches, and can make a real mode imaginary. At ζ = 0 the longitudinal modes have their shift for that direction. Only the lowest and the highest modes are listed, and … stands for the rest.", "The vibrations are calculated without spin–orbit coupling, which can shift them with such heavy atoms.", "The remaining notes are on the crystal's structure and ground state.", "Where empty 5f levels set the gap, that in r²SCAN can be far narrower than a hybrid functional's, and we haven't tested it against measurement.", "With spin–orbit coupling a gap in r²SCAN is usually too narrow, so it needn't be nearer the real one than the gap without."], "structure": {"origin_choice": 2, "cell": {"a": 6.901, "c": 11.843}, "sites": [["K", "8g", 0.25, 0.0024, 0.5784], ["U", "2a", 0.75, 0.25, 0.75], ["P", "4d", 0.25, 0.25, 0.331], ["O", "4c", 0.75, 0.25, 0.5961], ["O", "8g", 0.25, 0.0664, 0.902], ["O", "8g", 0.25, 0.075, 0.2457]], "relaxed_in": "r²SCAN", "starting_structure": "a calculated one from the Materials Project"}, "values": {"has_imaginary_modes": false, "highest_frequency_cm-1": 1141, "optical_frequencies_at_gamma_cm-1": [35, 48, 48, 53, 53, 63, 71, 71, 72, 72, 77, 77, 81, 85, 98, 102, 102, 102, 104, 104, 106, 113, 117, 117, 118, 118, 121, 121, 121, 122, 125, 136, 136, 138, 139, 139, 139, 141, 142, 147, 147, 155, 168, 174, 176, 179, 180, 210, 210, 213, 213, 263, 263, 265, 265, 315, 315, 316, 316, 362, 364, 388, 389, 418, 427, 430, 431, 522, 522, 522, 522, 549, 549, 553, 553, 608, 610, 616, 621, 763, 780, 845, 851, 865, 865, 865, 865, 930, 940, 959, 959, 1030, 1066, 1074, 1076, 1114, 1114, 1120, 1120], "highest_longitudinal_frequency_at_gamma_cm-1": 1140, "frequencies_at_zone_boundary_cm-1": {"Z": [33, 33, 33, 33, 48, 48, 53, 53, 59, 59, 72, 72, 73, 73, 74, 74, 91, 91, 102, 102, 104, 104, 105, 105, 106, 106, 108, 108, 121, 121, 130, 130, 134, 134, 137, 137, 139, 139, 140, 140, 142, 142, 145, 145, 164, 164, 175, 175, 199, 199, 209, 209, 215, 215, 263, 263, 264, 264, 315, 315, 316, 316, 363, 363, 388, 388, 423, 423, 431, 431, 522, 522, 523, 523, 549, 549, 553, 553, 615, 615, 616, 616, 770, 770, 864, 864, 865, 865, 865, 865, 942, 942, 959, 959, 1069, 1069, 1078, 1078, 1114, 1114, 1120, 1120], "X": [42, 42, 48, 48, 59, 59, 66, 66, 76, 76, 78, 78, 84, 84, 93, 93, 93, 93, 102, 102, 103, 103, 110, 110, 112, 112, 117, 117, 121, 121, 123, 123, 126, 126, 132, 132, 133, 133, 146, 146, 150, 150, 151, 151, 160, 160, 165, 165, 177, 177, 211, 211, 225, 225, 263, 263, 281, 281, 315, 315, 344, 344, 376, 376, 377, 377, 421, 421, 430, 430, 524, 524, 526, 526, 548, 548, 550, 550, 609, 609, 618, 618, 761, 761, 849, 849, 865, 865, 915, 915, 937, 937, 970, 970, 1041, 1041, 1067, 1067, 1116, 1116, 1138, 1138], "R": [43, 43, 46, 46, 59, 59, 68, 68, 73, 73, 78, 78, 81, 81, 90, 90, 95, 95, 100, 100, 106, 106, 111, 111, 117, 117, 118, 118, 121, 121, 122, 122, 125, 125, 132, 132, 132, 132, 145, 145, 150, 150, 152, 152, 160, 160, 162, 162, 177, 177, 210, 210, 227, 227, 263, 263, 281, 281, 315, 315, 343, 343, 376, 376, 377, 377, 424, 424, 425, 425, 524, 524, 526, 526, 548, 548, 550, 550, 613, 613, 615, 615, 760, 760, 850, 850, 865, 865, 915, 915, 936, 936, 970, 970, 1044, 1044, 1066, 1066, 1116, 1116, 1137, 1137], "M": [64, 64, 69, 69, 72, 72, 78, 78, 84, 84, 89, 89, 90, 90, 90, 90, 96, 96, 102, 102, 104, 104, 107, 107, 107, 107, 109, 109, 119, 119, 128, 128, 134, 134, 139, 139, 139, 139, 143, 143, 144, 144, 149, 149, 160, 160, 166, 166, 168, 168, 213, 213, 231, 231, 272, 272, 284, 284, 296, 296, 360, 360, 379, 379, 381, 381, 419, 419, 431, 431, 513, 513, 536, 536, 542, 542, 549, 549, 609, 609, 618, 618, 758, 758, 841, 841, 849, 849, 933, 933, 935, 935, 1012, 1012, 1032, 1032, 1040, 1040, 1124, 1124, 1139, 1139], "A": [66, 66, 69, 69, 74, 74, 74, 74, 90, 90, 90, 90, 90, 90, 90, 90, 97, 97, 98, 98, 98, 98, 103, 103, 107, 107, 118, 118, 121, 121, 121, 121, 137, 137, 138, 138, 141, 141, 141, 141, 154, 154, 155, 155, 156, 156, 156, 156, 167, 167, 222, 222, 222, 222, 278, 278, 278, 278, 296, 296, 360, 360, 380, 380, 380, 380, 424, 424, 424, 424, 513, 513, 536, 536, 542, 542, 548, 548, 614, 614, 614, 614, 758, 758, 841, 841, 850, 850, 934, 934, 934, 934, 1012, 1012, 1036, 1036, 1036, 1036, 1125, 1125, 1137, 1137]}, "dispersion_cm-1": {"(ζ, 0, 0)": {"ζ = 0": [0, 0, 0, 35, 48, 50, 53, 53, 63, 71, 71, 72, 72, 77, 77, 81, 85, 98, 102, 102, 102, "…", 1074, 1076, 1114, 1120, 1120, 1140], "ζ = 1/4*": [23, 30, 44, 48, 51, 62, 64, 66, 71, 76, 77, 78, 79, 84, 86, "…", 1072, 1114, 1119, 1127, 1141], "ζ = 1/2": [42, 42, 48, 48, 59, 59, 66, 66, 76, 76, 78, 78, 84, 84, 93, 93, 93, 93, 102, 102, 103, 103, 110, 110, 112, 112, 117, 117, 121, 121, "…", 970, 970, 1041, 1041, 1067, 1067, 1116, 1116, 1138, 1138]}, "(ζ, ζ, 0)": {"ζ = 0": [0, 0, 0, 35, 48, 50, 53, 53, 63, 71, 71, 72, 72, 77, 77, 81, 85, 98, 102, 102, 102, "…", 1074, 1076, 1114, 1120, 1120, 1140], "ζ = 1/4*": [41, 55, 56, 65, 67, 68, 70, 77, 79, 80, 81, 81, 82, 83, 86, "…", 1066, 1122, 1122, 1129, 1139], "ζ = 1/2": [64, 64, 69, 69, 72, 72, 78, 78, 84, 84, 89, 89, 90, 90, 90, 90, 96, 96, 102, 102, 104, 104, 107, 107, 107, 107, 109, 109, 119, 119, "…", 1012, 1012, 1032, 1032, 1040, 1040, 1124, 1124, 1139, 1139]}, "(0, 0, ζ)": {"ζ = 0": [0, 0, 0, 35, 48, 48, 53, 53, 63, 71, 71, 72, 72, 77, 77, 81, 85, 98, 102, 102, 102, 104, 104, 106, "…", 1074, 1076, 1079, 1114, 1114, 1120, 1120], "ζ = 1/4*": [17, 17, 31, 39, 44, 44, 53, 53, 58, 71, 71, 72, 72, 76, 76, 79, 85, 95, 101, 101, 103, 105, 105, "…", 1072, 1077, 1079, 1114, 1114, 1120, 1120], "ζ = 1/2": [33, 33, 33, 33, 48, 48, 53, 53, 59, 59, 72, 72, 73, 73, 74, 74, 91, 91, 102, 102, 104, 104, 105, 105, 106, 106, 108, 108, 121, 121, "…", 959, 959, 1069, 1069, 1078, 1078, 1114, 1114, 1120, 1120]}}, "density_of_states": {"bin_width_cm-1": 100, "percent_of_modes": [20, 29, 8, 8, 4, 8, 4, 2, 4, 5, 4, 4]}, "mean_frequency_cm-1": 373, "mean_frequency_by_element_cm-1": {"K": 117, "U": 160, "P": 623, "O": 447}, "debye_temperature_of_the_mean_frequency_K": 716, "widest_gap_cm-1": 137, "branch_groups": [{"branches": 54, "range_cm-1": [0, 231], "kinetic_energy_percent": {"K": 44, "O": 41}}, {"branches": 4, "range_cm-1": [263, 284], "kinetic_energy_percent": {"O": 84, "U": 12}}, {"branches": 8, "range_cm-1": [296, 390], "kinetic_energy_percent": {"O": 92}}, {"branches": 4, "range_cm-1": [418, 433], "kinetic_energy_percent": {"O": 98}}, {"branches": 8, "range_cm-1": [513, 553], "kinetic_energy_percent": {"O": 72, "P": 28}}, {"branches": 4, "range_cm-1": [608, 621], "kinetic_energy_percent": {"O": 74, "P": 25}}, {"branches": 2, "range_cm-1": [758, 780], "kinetic_energy_percent": {"O": 95}}, {"branches": 8, "range_cm-1": [841, 945], "kinetic_energy_percent": {"O": 80, "P": 17}}, {"branches": 2, "range_cm-1": [959, 1012], "kinetic_energy_percent": {"O": 84, "P": 16}}, {"branches": 4, "range_cm-1": [1030, 1079], "kinetic_energy_percent": {"O": 63, "P": 37}}, {"branches": 4, "range_cm-1": [1114, 1141], "kinetic_energy_percent": {"O": 55, "P": 45}}], "zero_point_energy_meV_per_atom": 69.5, "vibrational_free_energy_meV_per_atom": {"50 K": 69, "100 K": 66, "200 K": 51, "298 K": 29, "600 K": -74, "1000 K": -265}, "vibrational_entropy_J_per_K_mol_atoms": {"50 K": 3.0, "100 K": 8.9, "200 K": 18.3, "298 K": 25.2, "600 K": 39.6, "1000 K": 51.6}, "isochoric_heat_capacity_J_per_K_mol_atoms": {"50 K": 5.9, "100 K": 11.1, "200 K": 15.9, "298 K": 18.6, "600 K": 22.5, "1000 K": 23.9}, "isochoric_specific_heat_at_298_K_J_per_g_K": 0.513, "mean_on_site_force_constant_N_per_m": {"K": 36, "U": 775, "P": 979, "O": 291}, "rms_displacement_along_one_axis_at_298_K_Å": {"K": 0.145, "U": 0.073, "P": 0.095, "O": 0.138}, "rms_displacement_along_one_axis_at_0_K_Å": {"K": 0.065, "U": 0.028, "P": 0.046, "O": 0.07}, "rms_displacement_by_axis_at_298_K_Å": {"K": {"c": 0.131, "perpendicular to c": 0.151}, "U": {"c": 0.078, "perpendicular to c": 0.07}, "P": {"c": 0.097, "perpendicular to c": 0.094}, "O": {"c": 0.133, "perpendicular to c": 0.141}}}, "ground_state": {"method": "r²SCAN", "program": "dft", "energy_above_hull_meV_per_atom": 0, "magnetic_order": "none"}, "notes_on_the_results": {"notes": ["The zone's boundary is listed only where a wave doubles the cell. The softest mode there has 45% of its kinetic energy on U, 25% on O and 21% on K, and moves the atoms mostly perpendicular to c."]}, "run_times": {"this_property": ["r²SCAN single point (34 atoms, 64 k-points): 42 s on 4 vCPUs (AMD EPYC).", "r²SCAN single point, 73 runs: from 27 s (34 atoms, 64 k-points) to 1.9 min (68 atoms, 32 k-points) on 16 vCPUs, summing to 66 min.", "r²SCAN DFPT permittivity and Born charges with their ground state (34 atoms, 36 k-points, 144-point k-mesh for the field's response in a reduced basis): 4.8 min on 16 vCPUs (AMD EPYC).", "phonopy, phonon spectrum and thermal properties from given force constants (34 atoms): 4 s on 4 vCPUs (AMD EPYC).", "phonopy, phonon density of states from given force constants (34 atoms): 2 s on 4 vCPUs (AMD EPYC).", "phonopy, phonon dispersion from given force constants (34 atoms): 2 s on 4 vCPUs (AMD EPYC).", "Together these used 19 vCPU-hours."]}}